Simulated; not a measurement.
{"formula": "K3Ce2TiSe6", "space_group": "C2/m", "property": "relaxed structure and formation energy", "method": {"name": "r²SCAN+rVV10", "program": "dft", "known_error": "On compounds with a large volume per atom in our tests, it missed measured formation enthalpies by 0.06 eV per atom and volumes by 1.7% on average. Its competing phases and elements may have used any of our builds. Put on one zero, their energies agreed within 0.13 meV per atom in nine of ten, but about one magnetic run in fifty ended in another state."}, "notes": ["A learned potential took the relaxation's first steps, and DFT finished it. No distortion of lower symmetry was looked for, except any that an order of spins or orbitals brings, so the crystal may be unstable against one.", "The hull is built from a list of measured and predicted phases of these elements, in the same method. Most of those were relaxed by a learned potential and then loosely by DFT, which in a few left the potential's cell as it was.", "In our tests the cohesive energies of 22 transition metals missed by 0.4 eV per atom on average, and a compound carries its elements' errors in proportion.", "A label such as K1 counts that element's sites, in the structure's order.", "The formation energy is relative to bcc K, fcc Ce, ω-Ti (lower in r²SCAN+rVV10 than its usual form) and trigonal Se.", "Our list of phases has no other structure of this formula, so none was compared.", "r²SCAN leaves the 4f electron of trivalent Ce at the Fermi level, which can make an insulator a metal. A partly filled 4f shell has several states in r²SCAN, and a calculation can end in one that is up to 0.1 eV per atom above the lowest.", "Beside the open 4f shell of trivalent Ce, Eu or Yb, the gap in r²SCAN+rVV10 usually opens at the 4f levels, and was 4 to 8 times too narrow in our tests on five oxides.", "r²SCAN+rVV10 can choose the wrong magnetic order, or give one to a crystal that really has none.", "The moment on Ce is the spin alone, without the orbital moment, which opposes the spin and is usually larger."], "caution": "Some of these results are doubtful; see the notes after them.", "values": {"formation_energy_eV_per_atom": -1.789, "energy_above_hull_meV_per_atom": 44, "cohesive_energy_eV_per_atom": 4.5, "band_gap_eV": 0.24, "gap_is_direct": false, "least_direct_gap_eV": 0.28, "density_g_per_cm3": 4.4, "volume_Å3_per_atom": 28.88, "magnetic_order": "ferromagnetic", "kind_of_order_is_decided_in_this_method": false, "net_moment_μB_per_formula_unit": 3.0, "dimensions_of_bonding": 3, "is_polar": false, "nearest_neighbours_Å": {"Ti–Se": 2.68, "Ce–Se": 2.96, "K–Se": 3.22}, "neighbours": {"K1": "6 Se (4 at 3.22 and 2 at 3.47 Å) [KSe₆ octahedron, angles 74 to 106°]", "K2": "6 Se (2 at 3.22, 2 at 3.27 and 2 at 3.38 Å) [KSe₆ octahedron, angles 73 to 102°]", "Ce": "6 Se (4 at 2.96 and 2 at 2.99 Å) [CeSe₆ octahedron, angles 80 to 96°]", "Ti": "6 Se (2 at 2.68 and 4 at 2.74 Å) [TiSe₆ octahedron]", "Se1": "1 Ti at 2.68 Å, 2 Ce at 2.99 Å and 3 K (2 at 3.27 and 1 at 3.47 Å)", "Se2": "1 Ti at 2.74 Å, 2 Ce at 2.96 Å and 3 K (2 at 3.22 and 1 at 3.38 Å)"}, "lowest_mixture_of_other_formulas": [{"formula": "KCeSe2", "space_group": "R-3m", "share_of_atoms": 0.667, "formation_energy_eV_per_atom": -2.028, "structure_is_by_analogy": true}, {"formula": "K4TiSe4", "space_group": "C2/c", "share_of_atoms": 0.161, "formation_energy_eV_per_atom": -1.466, "structure_is_from": "our own calculations"}, {"formula": "KTi6Se8", "space_group": "P-3", "share_of_atoms": 0.089, "formation_energy_eV_per_atom": -1.417, "structure_is_from": "the Materials Project"}, {"formula": "KTi5Se8", "space_group": "C2/m", "share_of_atoms": 0.083, "formation_energy_eV_per_atom": -1.423, "structure_is_from": "the Materials Project"}], "energy_above_that_mixture_meV_per_atom": 44}, "structure": {"cell": {"a": 7.289, "b": 12.609, "c": 7.914, "beta": 107.66}, "sites": [["K", "2a", 0, 0, 0], ["K", "4g", 0, 0.3289, 0], ["Ce", "4h", 0, 0.168, 0.5], ["Ti", "2d", 0, 0.5, 0.5], ["Se", "4i", 0.2653, 0, 0.7025], ["Se", "8j", 0.2247, 0.3457, 0.7072]], "relaxed_in": "r²SCAN+rVV10", "before_relaxation": {"source": "a calculated one from the Alexandria database", "space_group": "C2/m", "cell": {"a": 7.246, "b": 12.556, "c": 8.073, "beta": 107.53}, "sites": [["K", "2a", 0, 0, 0], ["K", "4g", 0, 0.3299, 0], ["Ce", "4h", 0, 0.1663, 0.5], ["Ti", "2d", 0, 0.5, 0.5], ["Se", "4i", 0.2571, 0, 0.7032], ["Se", "8j", 0.2233, 0.3443, 0.7026]]}}, "notes_on_the_results": {"notes": ["Through its 6 Se, Ce shares edges with 3 Ce and 3 Ti. Through its 6 Se, Ti shares edges with 6 Ce. That count leaves out K.", "The magnetic order is undecided, since the lowest states are too close to rank with confidence.", "The gap depends on the order: in r²SCAN+rVV10 and on the same k-points, another state, with opposed spins and no net moment, has a gap that is 0.06 eV wider.", "The band gap is indirect, from Γ to the zone-boundary point k = (0.5, 0.5, −0.5). Both edges of the gap belong to the majority spin. The least direct gap within one spin lies at the zone-boundary point k = (0.5, 0.5, −0.5). Here k is in the reciprocal axes of the conventional cell."]}, "run_times": {"relaxation_and_ground_state": ["The learned potential PET-MAD, first guess at the structure, which DFT may not use (12 atoms): 16 s on 4 vCPUs (AMD EPYC).", "r²SCAN+rVV10 single point (12 atoms, 30 k-points, spin-polarised): 10 min on 4 vCPUs (Intel Xeon).", "r²SCAN+rVV10 single point, 15 runs (spin-polarised): from 34 s (12 atoms, 63 k-points, light settings) to 23 min (48 atoms, 16 k-points, light settings) on 16 vCPUs, summing to 53 min.", "r²SCAN+rVV10 relaxation (12 atoms, 4×4×4 k-mesh, spin-polarised, 7 steps): 8.8 min on 16 vCPUs (AMD EPYC).", "r²SCAN+rVV10 single point (12 atoms, 63 k-points, light settings): 16 s on 4 vCPUs (Intel Xeon).", "r²SCAN+rVV10 single point, 4 runs (24 atoms, 32 k-points, spin-polarised, light settings): 48 to 71 s each on 16 vCPUs (Intel Xeon), summing to 3.7 min.", "r²SCAN+rVV10 single point with band energies, 2 runs (12 atoms, 120 k-points, spin-polarised): 2.0 min (bands at 136 k-points) and 3.1 min (bands at 28 k-points) on 16 vCPUs (Intel Xeon).", "Together these used 19 vCPU-hours."]}}